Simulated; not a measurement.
{"subject": "Segregation of P in place of Cu to the Σ5 (310)[001] symmetric tilt boundary of CuAl2 (θ phase)", "series": ["Guests in place of Cu at the Σ5 (310)[001] symmetric tilt boundary of CuAl2 (θ phase), in which the guest changes", "P in place of Cu at the grain boundaries of CuAl2 (θ phase), in which the boundary changes"], "method": "Plane-wave PAW r²SCAN, at a cutoff of 450 eV, with no spin–orbit coupling, zero-point energy or entropy. The periodic cell has 168 sites and one guest for every 0.91 nm² of the boundary, 9.6 Å from its images. Its size is fixed, and its second boundary, whose atoms are held, is 13.4 Å away. The learned potential PET-MAD proposed forms at the boundary from 24 starts. r²SCAN relaxed 2 of those forms, mostly the likeliest to be lowest. The perfect crystal, in a cell of 96 sites, was searched likewise. Throughout, the perfect crystal included, the guest replaces one Cu atom. It may prefer another sort of site, which isn't compared here. A guest beside a vacancy wasn't tried, and a large one may lie lower there. Relaxations ran to 0.015 eV/Å, looser than the program's default, on 4 k-points with a Gaussian smearing of 0.25 eV. Each energy is a single point on 23 k-points, at a smearing of 0.15 eV, with a search for lower electronic states, extrapolated to no smearing. In those the program solves a few k-points and interpolates to the rest, which isn't its default, and the search's trials take a coarser mesh. The other cells' meshes are about as dense. The other methods are such single points on r²SCAN's lowest structures, scaled to their own volume of CuAl2: PBEsol (360 eV, lengths × 1.0011) and RPBE (360 eV, lengths × 1.0199). Neighbours are an element's atoms up to 1.25 times as far as its nearest. A segregation energy is a form's energy less that of the guest's lowest form in the perfect crystal, so a negative one means that the boundary binds it. Whether the guest would dissolve or precipitate isn't tested.", "known_errors": "In our tests on 6 cases in conducting compounds, twice the area moved the lowest segregation energy by 0.03 eV on average (3% of the mean size, and at most 0.05 eV), and the change in the work of separation by 0.02 eV on average (2% of the mean size, and at most 0.03 eV). Harder searches on other potentials found a form over 0.05 eV lower, in the bulk or at the boundary, in 1 of 20 random cases, and on the faces in 1 of 20. The wider cells were of NiAl, RuAl and TiN, the searches were in those, ZrN and TaN, and neither had a silicide or an antisite.", "lab_check": "Too few measurements could be compared to pass or fail our segregation energies in conducting compounds. Against the only one, a loosely measured free energy in NiAl, r²SCAN bound the guest too strongly, by 438% of the measured size.", "clean_boundary": {"method": "r²SCAN", "crystal": "θ phase", "sigma": 5, "disorientation_deg": 36.87, "energy_J_m2": 0.273, "excess_volume_A": 0.07, "work_of_separation_J_m2": 2.49, "roomiest_hole_radius_A": 1.96, "roomiest_hole_radius_in_the_bulk_A": 1.85, "repeat_in_coincidence_cells": 1, "found_by": "A search of 829 trials on interatomic potentials, ranked by the learned PET-MAD, varied the grains' slide, the boundary's number of atoms and its repeat, at the crystal's composition. r²SCAN relaxed the lowest candidates, and this is the lowest of those that ended soundly, or the simplest that ties with it."}, "in_the_perfect_crystal": [{"form": "in place of Cu", "r²SCAN": {"site_without_the_guest": {"neighbours": "2 Cu at a mean 2.40 Å and 8 Al at a mean 2.56 Å", "Voronoi_volume_A3": 12.1}, "guest_to_neighbours_A": {"Cu": [2.37, 2.37], "Al": [2.65, 2.65, 2.65, 2.65, 2.65, 2.65, 2.65, 2.66]}, "guest_Voronoi_volume_A3": 13.2, "largest_move_of_the_host_A": 0.1, "guest_Bader_charge_e": -2.15}}], "at_the_boundary": [{"form": "off its site, 1.3 Å from the plane, with one Cu site left empty 2.0 Å away", "such_places_per_nm2": 8.78, "r²SCAN": {"site_without_the_guest": {"neighbours": "2 Cu at a mean 2.40 Å and 8 Al at a mean 2.57 Å", "Voronoi_volume_A3": 12.3}, "guest_off_that_site_A": 1.99, "guest_to_neighbours_A": {"Cu": [2.31], "Al": [2.35, 2.46, 2.49, 2.49, 2.52]}, "guest_Voronoi_volume_A3": 14.2, "largest_move_of_the_host_A": 1.05, "guest_Bader_charge_e": -2.24, "segregation_energy_eV": -0.46}}, {"form": "in place of Cu, on the plane", "such_places_per_nm2": 4.39, "r²SCAN": {"site_without_the_guest": {"neighbours": "2 Cu at a mean 2.40 Å and 8 Al at a mean 2.57 Å", "Voronoi_volume_A3": 12.3}, "guest_to_neighbours_A": {"Cu": [2.35, 2.37], "Al": [2.6, 2.61, 2.66, 2.69, 2.7, 2.72, 2.77, 2.78]}, "guest_Voronoi_volume_A3": 13.6, "largest_move_of_the_host_A": 0.2, "guest_Bader_charge_e": -2.02, "segregation_energy_eV": 0.13}}], "lowest_form": {"segregation_energy_eV": {"r²SCAN": -0.46, "PBEsol": -0.33, "RPBE": -0.41}, "agreement": "The methods agree on the sign. In r²SCAN, PBEsol and RPBE the boundary binds the guest. They span 0.13 eV, or 28% of the largest."}, "cohesion": {"method": "The cell is parted at a cut whose work is within 3% of the least that was found for the clean boundary, by 13 Å of vacuum, with a dipole correction, and relaxed. The change in the work of separation is the guest's energy on the faces less that in its lowest form at the boundary (Rice and Wang's measure), so a positive one strengthens it and a negative one embrittles it. This is ideal brittle parting, with no plasticity, and it matters only as far as the guest gathers there. r²SCAN relaxed 3 of the potential's forms on the faces.", "lab_check": "Too few measurements could be compared to pass or fail our changes to cohesion in conducting compounds. r²SCAN had the right sign for 0 of 2 guests that mechanical tests find to strengthen NiAl's boundaries, or for 2 of 2 with the guest left where the cut finds it. No other compound was checked.", "with_the_guest_in_its_lowest_form_on_or_just_under_either_face": {"form": "in place of Cu, 0.3 Å beneath the outermost plane of a face that ends in Al and Cu, though open to the vacuum", "r²SCAN": {"site_without_the_guest": {"neighbours": "2 Cu at a mean 2.40 Å and 5 Al at a mean 2.50 Å"}, "guest_to_neighbours_A": {"Cu": [2.31, 2.31], "Al": [2.49, 2.52, 2.55, 2.61]}, "largest_move_of_the_host_A": 0.77, "guest_Bader_charge_e": -1.78, "change_in_work_function_eV": -0.02, "segregation_energy_eV": -1.41}, "change_in_work_of_separation_eV_per_guest": {"r²SCAN": -0.95, "PBEsol": -0.9, "RPBE": -0.73}, "at_this_coverage": {"r²SCAN": {"J_m2": -0.17, "percent_of_the_clean_work": -6.7}}, "agreement": "The methods agree on the sign. In r²SCAN, PBEsol and RPBE it lowers the work of separation of the boundary. They span 0.22 eV, or 23% of the largest."}, "with_the_guest_left_where_that_cut_finds_it": {"form": "0.6 Å beyond the outermost plane of a face that ends in Al and Cu, with one Cu site left empty 1.9 Å away", "r²SCAN": {"site_without_the_guest": {"neighbours": "2 Cu at a mean 2.40 Å and 5 Al at a mean 2.50 Å"}, "guest_off_that_site_A": 1.93, "guest_to_neighbours_A": {"Cu": [2.3], "Al": [2.38, 2.46, 2.55]}, "largest_move_of_the_host_A": 0.67, "guest_Bader_charge_e": -1.69, "change_in_work_function_eV": 0.07, "segregation_energy_eV": -1.22}, "change_in_work_of_separation_eV_per_guest": {"r²SCAN": -0.76, "PBEsol": -0.64, "RPBE": -0.6}, "at_this_coverage": {"r²SCAN": {"J_m2": -0.13, "percent_of_the_clean_work": -5.4}}, "agreement": "The methods agree on the sign. In r²SCAN, PBEsol and RPBE it lowers the work of this parting, which isn't the easiest. They span 0.16 eV, or 21% of the largest."}}, "structure": {"about": "The lowest form at the boundary, relaxed in r²SCAN, in Å, from the guest outwards. The boundary is normal to z.", "cell": [[9.599, 0.0, 0.0], [-2.4, 9.489, 0.0], [0.0, 0.0, 26.702]], "atoms": "P 0.00 0.00 0.00; Cu -1.40 1.68 -0.73; Al -0.37 -0.20 2.31; Al 2.15 -0.52 -1.07; Al 1.77 1.35 1.11; Al -0.37 -2.44 -0.33; Al -0.35 0.08 -2.49; Al -2.76 -0.59 -1.04; Al -2.65 0.98 1.26; Al 2.08 -1.90 1.30; Al -0.43 3.09 1.34; Cu 0.86 -2.20 -2.59; Al -2.77 -1.89 1.31; Cu -1.54 -2.19 -2.56; Cu 3.29 1.66 -0.69; Cu 0.81 1.75 3.32; Al -0.32 3.28 -2.26; Al -0.37 -2.71 2.94; Al 2.07 1.93 -2.87; Cu -1.58 1.74 3.31; Al 2.06 -0.50 3.57; Al 1.99 3.77 -0.34; Cu -3.92 1.63 -0.68; Cu 0.84 -4.10 1.26; Al -2.70 1.89 -2.93; Al 2.04 -3.80 -0.98; Al 4.29 0.12 1.24; Cu -1.57 -4.13 1.24; Al 2.07 -0.53 -4.10; Al -2.81 -0.50 3.64; Cu 3.26 -2.19 -2.54; Al -2.71 3.82 -0.37; Cu 3.23 1.67 3.16; Al -2.78 -3.83 -0.99; Al -2.74 -0.54 -4.12; Al -0.35 1.37 -4.81; Al 4.44 -2.38 -0.24; Al -0.37 0.15 5.04; Al 4.49 0.11 -2.35; Cu -3.96 -2.19 -2.54; Al -0.34 -1.92 -4.82; Al -0.34 -4.43 -2.80; Al 2.07 3.90 2.93; Cu -4.02 1.67 3.18; Cu 3.24 -4.13 1.27; Cu 0.83 -2.14 5.11; Al -2.81 3.87 2.92; Al 2.08 -3.82 3.54; Al 4.44 -2.36 2.78; Cu -1.57 -2.15 5.10; Cu 0.87 3.56 -4.46; Al -0.38 3.33 4.84; Al -2.82 -3.83 3.54; Cu -1.54 3.56 -4.48; Al 2.07 -3.72 -4.21; Al -5.16 3.05 1.23; Al 2.04 1.94 5.49; Al -2.74 -3.71 -4.20; Cu 3.23 -2.12 5.06; Cu 0.86 -0.26 -6.33; Al -5.11 3.26 -2.23; Al -2.79 1.93 5.50; Cu -1.54 -0.26 -6.36; Cu 3.27 3.55 -4.46; Al 4.41 0.16 4.89; Al 4.45 1.31 -4.72; Al 2.08 1.98 -6.07; Cu -3.99 -2.13 5.08; Al 4.46 -1.91 -4.80; Al 4.46 -4.44 -2.78; Cu -3.93 3.54 -4.46; Al -0.36 -4.39 5.37; Al -2.76 1.98 -6.09; Al 2.04 -0.50 6.67; Cu 5.64 -4.12 1.26; Cu 3.26 -0.27 -6.34; Al -2.77 -0.51 6.68; Al 2.07 -2.50 -6.62; Al -0.34 -4.31 -6.04; Cu -3.94 -0.26 -6.34; Al -0.36 1.38 7.36; Al -2.73 -2.50 -6.62; Al -0.36 -1.88 7.36; Al -0.34 3.84 -6.71; Al -5.18 3.27 4.78; Cu 0.84 3.60 7.03; Al 2.03 -3.67 6.76; Al -0.34 1.40 -7.86; Cu -1.57 3.59 7.04; Al -2.78 -3.67 6.75; Al -0.33 -1.78 -8.00; Al 4.43 -4.36 5.39; Cu 3.23 3.58 7.01; Al 4.44 1.34 7.28; Al 4.47 -4.31 -6.03; Al 4.43 -1.87 7.34; Al 2.07 0.03 -8.55; Cu -3.97 3.58 7.01; Cu 0.85 -0.24 8.91; Al -2.74 0.02 -8.56; Cu -1.55 -0.24 8.91; Al 2.05 2.01 8.63; Cu 0.86 -4.01 -8.29; Al -5.14 3.83 -6.70; Al 2.07 3.21 -8.46; Al -2.77 2.00 8.64; Cu -1.53 -4.02 -8.29; Al 4.47 -1.78 -8.01; Al -2.73 3.22 -8.47; Cu 3.25 -0.24 8.90; Al -5.13 1.40 -7.86; Al -0.35 -4.28 8.59; Al 2.06 -2.48 9.17; Cu -3.95 -0.25 8.90; Cu 3.27 -4.02 -8.29; Al -2.75 -2.48 9.17; Al -0.35 3.86 9.27; Cu 0.90 1.66 -10.09; Al 2.07 -2.36 -9.83; Cu -1.56 1.66 -10.09; Al -0.33 -0.53 -10.43; Al -2.73 -2.36 -9.83; Al -0.34 1.42 10.42; Al -0.33 3.86 -9.80; Al 4.45 -4.27 8.58; Al -0.35 -1.77 10.56; Cu 3.24 1.66 -10.09; Cu 5.66 -4.02 -8.29; Cu -3.90 1.66 -10.09; Al -0.33 -3.77 -10.56; Al -5.16 3.85 9.25; Al 2.06 0.03 11.11; Al 4.47 -0.53 -10.43; Al -2.74 0.04 11.12; Al 4.46 -1.77 10.55; Cu 0.86 -4.00 10.85; Cu -1.53 -4.01 10.84; Al 2.07 3.22 11.02; Al -5.14 1.42 10.42; Al -5.13 3.86 -9.80; Al -2.73 3.22 11.02; Cu 3.27 -4.01 10.84; Al 4.47 -3.77 -10.56; Al 2.07 0.31 -12.07; Al -0.33 2.14 -12.07; Cu 0.87 -2.03 -12.07; Cu -1.53 -2.03 -12.07; Al -2.73 0.31 -12.07; Cu 3.26 -2.03 -12.07; Al 2.07 3.30 -12.07; Al 2.07 -2.35 12.39; Cu 0.90 1.66 12.64; Al -2.73 3.30 -12.07; Cu -1.56 1.66 12.64; Cu -3.93 -2.03 -12.07; Cu 5.66 -4.00 10.84; Al -2.73 -2.35 12.39; Al -0.33 3.86 12.36; Al 2.07 -4.27 -12.07; Al -0.33 -0.53 12.99; Al -2.73 -4.27 -12.07; Cu 3.24 1.66 12.64; Al -5.13 2.14 -12.07; Cu -3.90 1.66 12.64; Al -0.33 -3.77 13.11; Al 4.47 -0.53 12.99; Al -5.14 3.86 12.36; Al 4.47 -3.77 13.11"}, "run_times": ["relaxations with the learned potential PET-MAD, which propose the guest's sites, 3 runs (96 to 168 atoms): 83 to 254 s each on 16 vCPUs (AMD EPYC, Intel Xeon).", "r²SCAN relaxation, 15 runs (96 to 168 atoms): 80 to 714 s each on 8 vCPUs (AMD EPYC, Intel Xeon).", "r²SCAN single point, with a search for lower electronic states, in the DFT code, 2 runs (96 atoms): 375 to 403 s each on 8 vCPUs (AMD EPYC).", "PBEsol stresses of the perfect crystal, for its lattice, in the DFT code (6 atoms): 51 s on 16 vCPUs (AMD EPYC).", "PBEsol single point, with a search for lower electronic states, in the DFT code, 2 runs (96 atoms): 158 to 162 s each on 8 vCPUs (AMD EPYC).", "RPBE stresses of the perfect crystal, for its lattice, in the DFT code (6 atoms): 49 s on 16 vCPUs (AMD EPYC).", "RPBE single point, with a search for lower electronic states, in the DFT code, 2 runs (96 atoms): 138 to 191 s each on 8 vCPUs (AMD EPYC).", "r²SCAN single point, with a search for lower electronic states, in the DFT code, 6 runs (168 atoms): 500 to 1,126 s each on 16 vCPUs (AMD EPYC, Intel Xeon).", "PBEsol single point, with a search for lower electronic states, in the DFT code, 5 runs (168 atoms): 178 to 1,136 s each on 16 vCPUs (AMD EPYC, AMD EPYC 9R45, Intel Xeon).", "RPBE single point, with a search for lower electronic states, in the DFT code, 5 runs (168 atoms): 284 to 578 s each on 16 vCPUs (AMD EPYC, Intel Xeon, Intel Xeon 6975P-C)."]}